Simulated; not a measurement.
{"formula": "SnB2S4", "space_group": "P2_1/c", "property": "spin–orbit splittings at the band edges", "method": {"name": "r²SCAN with spin–orbit coupling", "program": "dft", "known_error": "In our tests on 11 semiconductors with no atom heavier than tellurium, r²SCAN's split-off energies were typically 5% under the measured ones (in Carrier and Wei, arXiv:cond-mat/0403409), while its gaps are usually too narrow, and its spin splittings have had only one test against measurement (Sakano et al., arXiv:1205.3005)."}, "notes": ["The bands, and so the gap, were made self-consistent with spin–orbit coupling, with no atom moved.", "The crystal has an inversion, which with time reversal keeps every level twofold, so no band's spins are split.", "Coordinates of k are in the reciprocal axes of the conventional cell.", "The remaining notes are on the crystal's structure and ground state.", "The gap in r²SCAN is typically 20 to 30% too narrow, by our tests."], "values": {"r²SCAN_gap_without_the_coupling_eV": 1.98, "r²SCAN_gap_with_the_coupling_eV": 1.95, "valence_top_at": "near k = (0.11, 0, 0.11)", "conduction_bottom_at": "zone-boundary point k = (0.5, 0, 0)", "valence_spin_splitting_meV": 0, "valence_spin_splitting_coefficient_α_eV_Å": 0, "conduction_spin_splitting_meV": 0, "conduction_spin_splitting_coefficient_α_eV_Å": 0}, "structure": {"cell": {"a": 6.526, "b": 14.295, "c": 6.06, "beta": 111.56}, "sites": [["Sn", "4e", 0.2196, 0.1113, 0.2548], ["B", "4e", 0.2713, 0.7281, 0.8214], ["B", "4e", 0.4686, 0.5803, 0.5816], ["S", "4e", 0.0874, 0.7374, 0.0051], ["S", "4e", 0.2668, 0.0062, 0.8578], ["S", "4e", 0.3771, 0.6003, 0.8445], ["S", "4e", 0.4679, 0.1952, 0.0406]], "relaxed_in": "r²SCAN", "starting_structure": "a guess, made by putting other elements into another crystal's structure, and relaxing or resizing it with learned potentials"}, "ground_state": {"method": "r²SCAN", "program": "dft", "energy_above_hull_meV_per_atom": 19, "magnetic_order": "none"}, "notes_on_the_results": {"notes": ["Without the coupling, neither edge is a threefold level that lies clear of the other bands, so no split-off energy is given."]}, "run_times": {"this_property": ["r²SCAN+SOC single point with band energies (28 atoms, 20 k-points, with a search for the band edges over many further k-points): 26 s on 16 vCPUs (AMD EPYC)."]}}